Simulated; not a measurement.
{"formula": "MgAg4Zn3", "space_group": "P4/mmm", "property": "Bader charges", "method": {"name": "r²SCAN, with Bader's analysis of the density", "program": "our DFT code", "known_error": "In our tests on over 100 crystals, our DFT code's and VASP's mean charges of an element differed by 0.01 e in the median, and by about 0.3 e at most, in perchlorates, where our DFT code's match a calculation with all the electrons."}, "notes": ["Sites are numbered by element in the order of the structure's list, and are given only where an element's atoms differ by 0.05 e or more.", "A Bader charge is not an oxidation state: in a salt it's usually smaller, and in an alloy it also counts how the atoms share the space.", "Our own script averages the atoms' charges, and gives any maximum of the density on a bond between two like atoms of a non-metal or metalloid to those atoms.", "Electrons between the atoms, as in an electride, count as an atom's unless the density has a maximum there."], "values": {"mean_charges_e": {"Mg": 1.59, "Ag": -0.56, "Zn": 0.22}, "charges_of_unlike_sites_e": {"Zn1": 0.23, "Zn2": 0.1, "Zn3": 0.32}, "mean_basin_volumes_Å3": {"Mg": 5.8, "Ag": 20.1, "Zn": 13.9}}, "structure": {"cell": {"a": 4.439, "c": 6.503}, "sites": [["Mg", "1a", 0, 0, 0], ["Ag", "4i", 0, 0.5, 0.2589], ["Zn", "1b", 0, 0, 0.5], ["Zn", "1c", 0.5, 0.5, 0], ["Zn", "1d", 0.5, 0.5, 0.5]], "relaxed_in": "r²SCAN", "starting_structure": "a calculated one from the Alexandria database"}, "ground_state": {"method": "r²SCAN", "program": "our DFT code", "energy_above_hull_meV_per_atom": 12, "magnetic_order": "none"}, "run_times": {"this_property": ["Our DFT code, r²SCAN single point with Bader charges (8 atoms, 640 k-points): 24 s on 4 vCPUs (AMD EPYC)."]}}